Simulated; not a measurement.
{"formula": "LiCu2PdCl6", "space_group": "P1", "property": "relaxed structure and formation energy", "method": {"name": "r²SCAN", "program": "dft", "known_error": "On oxides and halides in our tests, it missed measured formation enthalpies by 0.07 eV per atom and volumes by 1% on average. Its competing phases and elements may have used any of our builds. Put on one zero, their energies agreed within 0.13 meV per atom in nine of ten, but about one magnetic run in fifty ended in another state."}, "notes": ["The hull is built from a list of measured and predicted phases of these elements, in the same method. Most of those were relaxed by a learned potential and then loosely by DFT, which in a few left the potential's cell as it was.", "In our tests the cohesive energies of 22 transition metals missed by 0.4 eV per atom on average, and a compound carries its elements' errors in proportion.", "A label such as Cu1 counts that element's sites, in the structure's order.", "The formation energy is relative to bcc Li, fcc Cu, fcc Pd (ferromagnetic in r²SCAN, unlike the real metal; the moments lower that metal by about 10 meV per Pd atom) and Cl₂ molecules.", "Our list of phases has no other structure of this formula, so none was compared.", "r²SCAN binds monovalent Cu in halides too weakly against divalent Cu and the metal, by 0.3 to 0.5 eV for each Cu atom in our tests against measurement. So it makes the real CuCl, CuBr and CuI unstable, and halides with less Cu too stable.", "r²SCAN can choose the wrong magnetic order, or give one to a crystal that really has none."], "caution": "Some of these results are doubtful; see the notes after them.", "structure": {"cell": {"a": 6.322, "b": 6.459, "c": 6.334, "alpha": 87.75, "beta": 64.45, "gamma": 68.1}, "sites": [["Li", "1a", 0, 0, 0], ["Cu", "1a", 0.4506, 0.387, 0.8338], ["Cu", "1a", 0.4626, 0.8576, 0.2763], ["Pd", "1a", 0.9872, 0.5394, 0.5514], ["Cl", "1a", 0.1488, 0.3022, 0.7875], ["Cl", "1a", 0.1764, 0.7712, 0.5977], ["Cl", "1a", 0.4114, 0.7243, -0.0148], ["Cl", "1a", 0.5411, 0.1565, 0.1027], ["Cl", "1a", 0.8157, 0.3021, 0.4914], ["Cl", "1a", 0.8023, 0.7945, 0.3516]], "relaxed_in": "r²SCAN", "before_relaxation": {"source": "a calculated one from the Alexandria database", "space_group": "P1", "cell": {"a": 6.299, "b": 6.494, "c": 6.844, "alpha": 86.22, "beta": 69.81, "gamma": 70.92}, "sites": [["Li", "1a", 0, 0, 0], ["Cu", "1a", 0.412, 0.3942, 0.9666], ["Cu", "1a", 0.4461, 0.8391, 0.3538], ["Pd", "1a", 0.928, 0.5661, 0.6748], ["Cl", "1a", 0.0835, 0.3475, 0.9178], ["Cl", "1a", 0.1615, 0.7892, 0.6617], ["Cl", "1a", 0.3279, 0.7384, 0.1052], ["Cl", "1a", 0.5621, 0.1228, 0.1639], ["Cl", "1a", 0.7239, 0.3338, 0.6623], ["Cl", "1a", 0.7603, 0.8009, 0.4593]]}}, "values": {"formation_energy_eV_per_atom": -0.918, "energy_above_hull_meV_per_atom": 53, "cohesive_energy_eV_per_atom": 3.04, "band_gap_eV": 0.16, "gap_is_direct": false, "least_direct_gap_eV": 0.2, "density_g_per_cm3": 3.51, "volume_Å3_per_atom": 21.42, "magnetic_order": "ferromagnetic", "kind_of_order_is_decided_in_this_method": false, "net_moment_μB_per_formula_unit": 1.0, "dimensions_of_bonding": 3, "is_polar": true, "nearest_neighbours_Å": {"Cu–Cl": 2.26, "Pd–Cl": 2.3, "Li–Cl": 2.47}, "neighbours": {"Li": "5 Cl at 2.47 to 2.62 Å", "Cu1": "5 Cl (4 at 2.27 to 2.33 and 1 at 3.18 Å) [CuCl₄ tetrahedron, angles 100 to 129°]", "Cu2": "4 Cl (1 at 2.26, 2 at 2.28 and 1 at 2.29 Å) [CuCl₄, with angles of 86 to 142°]", "Pd": "5 Cl (4 at 2.30 to 2.37 and 1 at 3.26 Å) [PdCl₄ square; 1 more Cl at 3.46 Å]", "Cl1 and Cl6": "1 Cu at 2.28 to 2.30 Å, 1 Pd at 2.31 to 2.37 Å and 1 Li at 2.56 to 2.62 Å", "Cl2": "2 Cu at 2.28 and 3.18 Å, 1 Pd at 2.33 Å and 1 Li at 2.56 Å", "Cl3": "2 Cu at 2.26 and 2.30 Å, 1 Li at 2.51 Å and 1 Pd at 3.26 Å", "Cl4": "2 Cu at 2.29 and 2.33 Å and 1 Li at 2.47 Å", "Cl5": "1 Cu at 2.27 Å and 1 Pd at 2.30 Å (Cu–Cl–Pd 103°)"}, "shortest_distances_of_other_pairs_Å": {"Li–Cu": 3.54, "Cu–Pd": 3.58}, "lowest_mixture_of_other_formulas": [{"formula": "Cu3Cl4", "space_group": "I-42m", "share_of_atoms": 0.35, "formation_energy_eV_per_atom": -0.693, "structure_is_from": "OQMD"}, {"formula": "PdCl2", "space_group": "R-3", "share_of_atoms": 0.3, "formation_energy_eV_per_atom": -0.67, "structure_is_from": "the Materials Project"}, {"formula": "LiCl", "space_group": "Fm-3m", "share_of_atoms": 0.2, "formation_energy_eV_per_atom": -2.071, "structure_is_from": "the Materials Project"}, {"formula": "CuCl2", "space_group": "C2/m", "share_of_atoms": 0.15, "formation_energy_eV_per_atom": -0.755, "structure_is_from": "the Materials Project"}], "energy_above_that_mixture_meV_per_atom": 53}, "notes_on_the_results": {"notes": ["DFT reaches this structure both by itself and after a learned potential has taken the relaxation's first steps. No distortion of lower symmetry was looked for, except any that an order of spins or orbitals brings, so the crystal may be unstable against one.", "The crystal's relaxation moved far from the starting structure.", "Through its 5 Cl, Li shares edges with 2 Cu, and corners with 4 Cu and 4 Pd. Through its 5 Cl, Cu1 shares edges with 1 Li and 2 Pd, and corners with 2 Li and 3 Cu (Cu–Cl–Cu 112 to 139°). Through its 4 Cl, Cu2 shares an edge with 1 Li, and corners with 2 Li, 3 Cu (Cu–Cl–Cu 112 to 139°) and 3 Pd. Through its 5 Cl, Pd shares edges with 2 Cu, and corners with 4 Li and 3 Cu.", "The magnetic order is undecided, since the lowest states are too close to rank with confidence.", "The band gap is indirect, from a point near k = (0.35, −0.36, 0.42) to the zone-boundary point k = (0, 0.5, 0). Both edges of the gap belong to the minority spin. The least direct gap within one spin lies at the zone-boundary point k = (0.5, 0.5, 0.5). Here k is in the reciprocal axes of the conventional cell.", "Without a U, the gap in r²SCAN of a compound with moments on an open d shell can be several times too narrow."]}, "run_times": {"relaxation_and_ground_state": ["The learned potential PET-MAD, first guess at the structure, which DFT may not use (10 atoms): 12 s on 4 vCPUs (AMD EPYC).", "r²SCAN single point, 3 runs (10 atoms): from 8 s (100 k-points, light settings) to 11 s (48 k-points, spin-polarised) on 4 vCPUs (AMD EPYC), summing to 28 s.", "r²SCAN single point, 33 runs (spin-polarised): from 8 s (10 atoms, 100 k-points, light settings) to 99 s (10 atoms, 6×6×6 k-mesh) on 16 vCPUs (Intel Xeon), summing to 16 min.", "r²SCAN relaxation, 3 runs (10 atoms, spin-polarised): from 14 s (48 k-points, 2 steps) to 40 s (36 k-points, 9 steps) on 16 vCPUs (Intel Xeon), summing to 90 s.", "r²SCAN single point with band energies, 3 runs (10 atoms, 210 k-points, spin-polarised): from 38 s (bands at 38 k-points) to 42 s (bands at 325 k-points) on 16 vCPUs (Intel Xeon), summing to 2.0 min.", "Together these used 5.4 vCPU-hours."]}}